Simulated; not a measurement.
{"formula": "K2NbBr4F2", "space_group": "C2/m", "property": "orbital make-up of the electronic states", "method": {"name": "r²SCAN+rVV10, with Löwdin's projections of the states", "program": "our DFT code", "known_error": "In our tests on 61 crystals, our DFT code and VASP agreed within 0.05 eV on a centre and 1 point on a share nine times in ten, but another choice of orbitals often changes a share by 10 to 60% of itself, and typically moves a centre by 0.1 eV, or by 0.3 for an early metal's d and 0.7 for a metal's p."}, "notes": ["Our DFT code projects the states on free atoms' orbitals, made orthogonal by Löwdin's method, and our own script averages over energy, so counts and shares are approximate.", "A shell's centre is the mean energy of the middle 80% of its filled states, over all its element's atoms, and its marks are the means around their 10% and 90% points. Its count includes its share of the bonds, so a formally empty shell has one too.", "What a shell has below the lowest energy that is counted, as in the 2s bands of N, O and F, is left out, so its count can be short.", "Energies are from the valence-band top, and states are counted down to −12 eV, or −17 for K 3p. A shell may have gaps between its marks, so its centre is a mean and needn't be a level. Weight in a distant band can pull a mark far out, and the centre too.", "The shares of the highest filled and the lowest empty state are means over any states that are degenerate with them. Those within 0.3 eV can differ, since a flatter band nearby can outweigh that state.", "The rest of the states lies in shells that aren't named, such as most elements' outer s, or in no orbital, as between the atoms. Most metals' empty p shells aren't projected on, so their neighbours' counts and shares take in part of that weight.", "These states are calculated without spin–orbit coupling, which would split Br 4p.", "The remaining notes are on the crystal's structure and ground state.", "Without a U, the gap in r²SCAN+rVV10 of a compound with moments on an open d shell can be several times too narrow.", "r²SCAN+rVV10 can choose the wrong magnetic order, or give one to a crystal that really has none."], "structure": {"cell": {"a": 8.776, "b": 10.422, "c": 6.737, "beta": 128.71}, "sites": [["K", "4g", 0, 0.2157, 0], ["Nb", "2c", 0, 0, 0.5], ["Br", "4h", 0, 0.2509, 0.5], ["Br", "4i", 0.2863, 0, 0.9885], ["F", "4i", 0.1717, 0, 0.4176]], "relaxed_in": "r²SCAN+rVV10", "starting_structure": "a calculated one, made by putting other elements into a structure from the Materials Project or the Crystallography Open Database and relaxing it with the learned potential PET-OMat"}, "values": {"filled_shells": {"K 3p": {"electrons_per_atom": 6.0, "centre_eV": -13.57, "lower_mark_eV": -13.6, "upper_mark_eV": -13.5}, "Nb 4d": {"electrons_per_atom": 3.0, "centre_eV": -3.88, "lower_mark_eV": -6.7, "upper_mark_eV": 0.0}, "Br 4p": {"electrons_per_atom": 5.5, "centre_eV": -2.9, "lower_mark_eV": -4.2, "upper_mark_eV": -2.0}, "F 2p": {"electrons_per_atom": 5.5, "centre_eV": -5.84, "lower_mark_eV": -7.1, "upper_mark_eV": -4.9}}, "shares_within_0.3_eV_of_the_valence_band_top_percent": {"Nb 4d": 68, "Br 4p": 28, "the rest": 4}, "shares_within_0.3_eV_of_the_conduction_band_bottom_percent": {"Nb 4d": 75, "F 2p": 14, "Br 4p": 7, "the rest": 4}, "shares_of_the_highest_filled_state_percent": {"Nb 4d": 67, "Br 4p": 31, "the rest": 3}, "shares_of_the_lowest_empty_state_percent": {"Nb 4d": 75, "F 2p": 13, "Br 4p": 6, "the rest": 5}}, "ground_state": {"method": "r²SCAN+rVV10", "program": "our DFT code", "energy_above_hull_meV_per_atom": 0, "magnetic_order": "antiferromagnetic"}, "notes_on_the_results": {"notes": ["The highest energy at which K 3p holds most of the states is −13.46 eV, and the next band begins 6.15 eV above that."]}, "run_times": {"this_property": ["Our DFT code, r²SCAN+rVV10 single point with density of states (18 atoms, 48 k-points, 486-point k-mesh for the density of states, spin-polarised): 98 s on 16 vCPUs (Intel Xeon)."]}}